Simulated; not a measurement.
{"formula": "SrSnO3", "space_group": "Imma", "property": "dielectric response", "method": {"name": "r²SCAN perturbation theory, at 0 K", "program": "dft", "known_error": "In our tests against measurements, in r²SCAN, electronic permittivities of main-group and closed-shell compounds were typically 4% too high (65 crystals), and static ones under 20 were 4% off (85, mostly measured at room temperature)."}, "notes": ["The indices and the reflectance, at normal incidence, hold well below the gap and above the vibrations, and the polarisability is by Clausius and Mossotti's relation. A single permittivity is a mean over directions, and the single index and the reflectance follow from the mean electronic permittivity. The principal indices are listed lowest first, and the birefringence is their spread.", "Tensors have x along a and y in the plane of a and b, and a Born tensor is that of the atom at its site's listed position, with a row for each direction of the field. An element's sites are numbered in the structure's order.", "The listed frequencies are harmonic, at Γ and transverse, with each degenerate set given once. Stability away from Γ wasn't calculated.", "The values leave out spin–orbit coupling.", "The remaining notes are on the crystal's structure and ground state.", "The gap in r²SCAN is typically 20 to 30% too narrow, by our tests."], "structure": {"cell": {"a": 5.717, "b": 8.05, "c": 5.763}, "sites": [["Sr", "4e", 0, 0.25, 0.4927], ["Sn", "4a", 0, 0, 0], ["O", "4e", 0, 0.25, 0.9267], ["O", "8g", 0.25, 0.0402, 0.25]], "relaxed_in": "r²SCAN", "starting_structure": "a calculated one from the Materials Project"}, "values": {"static_permittivity": 17.0, "electronic_permittivity": 3.97, "ionic_permittivity": 13.0, "refractive_index": 1.99, "principal_refractive_indices": [1.984, 1.988, 2.002], "birefringence": 0.018, "reflectance_below_the_gap": 0.11, "electronic_polarisability_Å3_per_formula_unit": 7.87, "static_permittivity_tensor": [[22.2, 0, 0], [0, 15.5, 0], [0, 0, 13.3]], "electronic_permittivity_tensor": [[3.94, 0, 0], [0, 3.95, 0], [0, 0, 4.01]], "born_charges_e": [{"site": "Sr", "mean": 2.5, "tensor": [[2.48, 0, 0], [0, 2.42, 0], [0, 0, 2.61]]}, {"site": "Sn", "mean": 4.29, "tensor": [[4.26, 0, 0], [0, 4.29, -0.27], [0, 0.39, 4.32]]}, {"site": "O1", "mean": -2.26, "tensor": [[-1.73, 0, 0], [0, -3.09, 0], [0, 0, -1.94]]}, {"site": "O2", "mean": -2.27, "tensor": [[-2.5, 0, -0.68], [0, -1.81, 0], [-0.64, 0, -2.49]]}], "infrared_active_frequencies_cm-1": [116, 144, 166, 209, 248, 256, 259, 283, 301, 344, 635, 641, 661], "permittivity_that_each_adds": [3.72, 1.35, 0.59, 0.09, 1.37, 1.94, 0.9, 0.71, 0.85, 0.67, 0.32, 0.28, 0.25], "other_optical_frequencies_cm-1": [73, 81, 139, 143, 152, 237, 248, 285, 365, 376, 411, 512, 513, 764], "highest_polar_longitudinal_frequency_cm-1": 748}, "measured": ["Measured on SrSnO3 (perovskite, Pnma): static permittivity 18 (ceramic, 293 K, at 1 MHz).", "Measured on SrSnO3 (Pnma): static permittivity 12 (ceramic)."], "ground_state": {"method": "r²SCAN", "program": "dft", "energy_above_hull_meV_per_atom": 0, "magnetic_order": "none"}, "notes_on_the_results": {"notes": ["Of the 13.0 that the ions add to the mean permittivity, 3.72 comes from the vibration at 116 cm⁻¹ (kinetic energy 56% Sr, 31% O and 13% Sn), 1.94 from that at 256 cm⁻¹ (77% O and 22% Sn) and 1.37 from that at 248 cm⁻¹ (61% Sn and 39% O). The polar vibrations' mean frequency, weighted by what each adds and taken over inverse squares, is 169 cm⁻¹.", "The lowest optical vibration's kinetic energy is 100% O, and the highest one's 100% O.", "The structure's symmetry forbids piezoelectricity."]}, "run_times": {"this_property": ["r²SCAN DFPT Γ-point phonons, permittivity and Born charges with their ground state (10 atoms, 5×5×5 k-mesh, 6×6×6 k-mesh for the field's response in a reduced basis): 6.0 min on 16 vCPUs (AMD EPYC)."]}}